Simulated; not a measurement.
{"formula": "C6H6NBr", "space_group": "P2_1/m", "property": "effective masses", "method": {"name": "r²SCAN+rVV10 without spin–orbit coupling or phonons, as the bare bands' conductivity masses, averaged over each edge's carriers at 300 K", "program": "The DFT code and BoltzTraP2 26.3.1"}, "notes": ["A carrier's mass is the harmonic mean over directions.", "The distance to the next band is the least at one k-point, among the states within 0.1 eV of the edge.", "Values are capped at 50 mₑ. A heavier mass is only rough, and the interpolation's noise can make it far too light.", "Coordinates of k are in the reciprocal axes of the conventional cell.", "The remaining notes are on the crystal's structure and ground state.", "In a crystal of molecules, the gap in r²SCAN+rVV10 was typically 35 to 45% narrower than by G₀W₀ in our tests."], "structure": {"cell": {"a": 6.083, "b": 6.405, "c": 7.804, "beta": 92.92}, "sites": [["C", "2e", 0.0262, 0.25, 0.4655], ["C", "2e", 0.0443, 0.25, 0.7559], ["C", "2e", 0.6688, 0.25, 0.2883], ["C", "2e", 0.6932, 0.25, 0.612], ["C", "2e", 0.7975, 0.25, 0.4566], ["C", "2e", 0.8171, 0.25, 0.7661], ["H", "2e", 0.1168, 0.25, 0.3489], ["H", "2e", 0.5142, 0.25, 0.6126], ["H", "2e", 0.7403, 0.25, 0.888], ["H", "2e", 0.7779, 0.25, 0.1817], ["H", "4f", 0.4366, 0.6118, 0.7237], ["N", "2e", 0.1482, 0.25, 0.6133], ["Br", "2e", 0.2255, 0.25, 0.9655]], "relaxed_in": "r²SCAN+rVV10", "starting_structure": "a measured one from the Crystallography Open Database"}, "values": {"electron_mass_mₑ": 4.2, "electron_masses_by_direction_mₑ": {"along a": 1.9, "along b": 6.4, "normal to the ab plane": "over 50"}, "electron_density_of_states_mass_mₑ": 9.0, "effective_density_of_conduction_states_at_300_K_per_cm3": 6.8e+20, "conduction_bottom_at": "near k = (0, 0.2, 0.5)", "distance_to_the_next_conduction_band_eV": 0.0, "hole_mass_mₑ": 5.9, "hole_masses_by_direction_mₑ": {"along b": 3.4, "at 14° from the normal to the ab plane": 5.1, "at 14° from a": "over 50"}, "hole_density_of_states_mass_mₑ": 8.8, "effective_density_of_valence_states_at_300_K_per_cm3": 6.6e+20, "valence_top_at": "near k = (0.25, 0, −0.13)", "distance_to_the_next_valence_band_eV": 0.1}, "ground_state": {"method": "r²SCAN+rVV10", "program": "dft", "energy_above_hull_meV_per_atom": 280, "magnetic_order": "none"}, "notes_on_the_results": {"notes": ["Electrons, whose edge lies at a point near k = (0, 0.2, 0.5): 1.86 mₑ along a, 6.44 along b and 69 normal to the ab plane, with a harmonic mean of 4.23. Their density-of-states mass, with all bands and valleys, is 9.04 mₑ. At the edge's own wavevector, the next band lies 0.43 eV higher. Among the states within 0.1 eV of the edge, that vertical distance falls to zero.", "Holes, whose edge lies at a point near k = (0.25, 0, −0.13): 3.41 mₑ along b, 5.06 at 14° from the normal to the ab plane and 54 at 14° from a, with a harmonic mean of 5.89. Their density-of-states mass, with all bands and valleys, is 8.85 mₑ. At the edge's own wavevector, the next band lies 0.33 eV lower. Among the states within 0.1 eV of the edge, that vertical distance falls to about 0.10 eV.", "The remaining notes are on the crystal's structure and ground state.", "Its volume ends 5% smaller than in the measured structure from which it began. The calculation leaves out thermal and zero-point expansion."], "on_the_method": {"known_error": "We have no test on crystals of molecules or on bands as narrow as its electrons' and holes', whose masses depend strongly on the functional, and whose real carriers often hop as small polarons."}}, "run_times": {"this_property": ["r²SCAN+rVV10 single point with band energies, 6 runs (28 atoms, 36 k-points): from 7 s (bands at 106 k-points) to 14 s (bands at 320 k-points) on 16 vCPUs (AMD EPYC), summing to 66 s.", "r²SCAN+rVV10 single point with band energies (28 atoms, 36 k-points, bands at 2 k-points): 9 s on 4 vCPUs (AMD EPYC).", "BoltzTraP2, band interpolation and Boltzmann transport (28 atoms, 6 bands, 497 irreducible k-points): 29 s on 4 vCPUs (AMD EPYC).", "Together these used 20 vCPU-minutes."]}}